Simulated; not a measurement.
{"formula": "Sr3OS2", "space_group": "P-3m1", "property": "effective masses", "method": {"name": "r²SCAN without spin–orbit coupling or phonons, as the bare bands' conductivity masses, averaged over each edge's carriers at 300 K", "program": "The DFT code and BoltzTraP2 26.3.1", "known_error": "In our tests against HSE06 with spin–orbit coupling, r²SCAN's mean masses were 8% off for the electrons of 12 semiconductors and 13% off for the holes of nine, which were mostly too light."}, "notes": ["A carrier's mass is the harmonic mean over directions.", "The distance to the next band is the least at one k-point, among the states within 0.1 eV of the edge.", "The remaining notes are on the crystal's structure and ground state.", "The gap in r²SCAN is typically 20 to 30% too narrow, by our tests."], "values": {"electron_mass_mₑ": 0.46, "electron_masses_by_direction_mₑ": {"in the ab plane": 0.45, "along c": 0.48}, "electron_density_of_states_mass_mₑ": 1.1, "effective_density_of_conduction_states_at_300_K_per_cm3": 2.9e+19, "conduction_bottom_at": "M", "distance_to_the_next_conduction_band_eV": 1.68, "hole_mass_mₑ": 1.0, "hole_masses_by_direction_mₑ": {"in the ab plane": 0.84, "along c": 1.7}, "hole_density_of_states_mass_mₑ": 1.7, "effective_density_of_valence_states_at_300_K_per_cm3": 5.7e+19, "valence_top_at": "Γ", "distance_to_the_next_valence_band_eV": 0.0}, "structure": {"cell": {"a": 4.052, "c": 10.024}, "sites": [["Sr", "1a", 0, 0, 0], ["Sr", "2d", "1/3", "2/3", 0.361], ["O", "1b", 0, 0, 0.5], ["S", "2d", "1/3", "2/3", 0.8193]], "relaxed_in": "r²SCAN", "starting_structure": "a calculated one from the Open Quantum Materials Database"}, "ground_state": {"method": "r²SCAN", "program": "dft", "energy_above_hull_meV_per_atom": 103, "magnetic_order": "none"}, "notes_on_the_results": {"notes": ["Two bands meet at the valence top, to within 5 meV."]}, "run_times": {"this_property": ["r²SCAN single point with band energies, 4 runs (6 atoms, 72 k-points): from 9 s (bands at 50 k-points) to 13 s (bands at 252 k-points) on 4 vCPUs (AMD EPYC), summing to 43 s.", "r²SCAN single point with band energies, 2 runs (6 atoms, 72 k-points, bands at 320 k-points): 6 to 8 s each on 16 vCPUs (AMD EPYC).", "BoltzTraP2, band interpolation and Boltzmann transport (6 atoms, 5 bands, 510 irreducible k-points): 27 s on 4 vCPUs (AMD EPYC).", "Together these used 8.4 vCPU-minutes."]}}